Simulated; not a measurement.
{"formula": "BaAgSb", "space_group": "P-6m2", "property": "effective masses", "method": {"name": "r²SCAN+rVV10 without spin–orbit coupling or phonons, as the bare bands' conductivity masses, averaged over each edge's carriers at 300 K", "program": "The DFT code and BoltzTraP2 26.3.1", "known_error": "Our tests don't cover masses that fail their checks, or that are from a gap under 0.1 eV."}, "notes": ["Carrier masses, by BoltzTraP2 on the DFT code's bands in r²SCAN+rVV10 without spin–orbit coupling, whose gap is 0.09 eV. They are averaged over the carriers in all of a band edge's valleys at 300 K, with one relaxation time. The figures in these notes are only a guide, and aren't given as values."], "caution": "Some of these results are doubtful; see the notes after them.", "structure": {"cell": {"a": 4.793, "c": 4.74}, "sites": [["Ba", "1a", 0, 0, 0], ["Ag", "1d", "1/3", "2/3", 0.5], ["Sb", "1f", "2/3", "1/3", 0.5]], "relaxed_in": "r²SCAN+rVV10", "starting_structure": "a calculated one from the Alexandria database"}, "values": {"electron_mass_mₑ": null, "hole_mass_mₑ": null}, "ground_state": {"method": "r²SCAN+rVV10", "program": "dft", "energy_above_hull_meV_per_atom": 33, "magnetic_order": "none"}, "notes_on_the_results": {"notes": ["Electrons, whose edge lies at L: 1.89 mₑ in the ab plane and 0.77 along c, with a harmonic mean of 1.27. Their density-of-states mass, with all bands and valleys, is 3.19 mₑ. At the edge's own wavevector, the next band lies 2.29 eV higher. Among the states within 0.1 eV of the edge, that vertical distance falls to about 1.94 eV.", "Holes, whose edge lies at A: 0.14 mₑ in the ab plane and 0.83 along c, with a harmonic mean of 0.20. Their density-of-states mass, with all bands and valleys, is 0.39 mₑ. Two bands meet at the edge, to within 5 meV.", "With a gap under 0.1 eV the masses are unsure, since a slight error in the levels could close it, or change a light mass greatly.", "The remaining notes are on the crystal's structure and ground state.", "The crystal lies 33 meV per atom above another structure of this formula, one from the Materials Project in space group P6_3/mmc.", "In r²SCAN+rVV10, a gap as narrow as this crystal's is often half the real one, or less.", "Spin–orbit coupling takes the ground state's density of states at the Fermi level from 0.00 to 0.12 per eV per atom."]}, "run_times": {"this_property": ["r²SCAN+rVV10 single point with band energies, 6 runs (3 atoms, 576 k-points): from 11 s (bands at 60 k-points) to 14 s (bands at 320 k-points) on 4 vCPUs (AMD EPYC), summing to 76 s.", "BoltzTraP2, band interpolation and Boltzmann transport (3 atoms, 3 bands, 567 irreducible k-points): 38 s on 4 vCPUs (AMD EPYC).", "Together these used 7.6 vCPU-minutes."]}}